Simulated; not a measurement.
{"formula": "Ca2Au6Zn9", "space_group": "P6/mmm", "property": "electric field gradients and quadrupole couplings", "method": {"name": "r²SCAN", "program": "dft", "known_error": "These runs use's own PAW data, which differ from the ground state's."}, "notes": ["The gradients are for atoms at rest. Vzz is the tensor's principal value of largest size. A coupling is the size of eQVzz/h, for the isotope's tabulated quadrupole moment Q (Stone, IAEA, INDC(NDS)-0833, 2021). A site's number counts its element's sites in the structure's order.", "Spin–orbit coupling is left out, which can move the gradients at and beside Au. In our tests it moved some heavy elements' by next to nothing, and Bi's in Bi₂Se₃ by over half."], "caution": "Some of these results are doubtful; see the notes after them.", "values": {"sites": {"Ca": {"Vzz_1e21_V_per_m2": 3.65, "asymmetry": 0.0, "isotope": "43Ca", "quadrupole_coupling_size_MHz": 3.6, "highest_NQR_line_MHz": 0.771}, "Au1": {"Vzz_1e21_V_per_m2": -17.0, "asymmetry": 0.0, "Vzz_axis": "along c", "isotope": "197Au", "quadrupole_coupling_size_MHz": 225, "highest_NQR_line_MHz": 113}, "Au2": {"Vzz_1e21_V_per_m2": -10.2, "asymmetry": 0.0, "Vzz_axis": "along c", "isotope": "197Au", "quadrupole_coupling_size_MHz": 135, "highest_NQR_line_MHz": 67.3}, "Zn1": {"Vzz_1e21_V_per_m2": 5.16, "asymmetry": 0.6, "isotope": "67Zn", "quadrupole_coupling_size_MHz": 15.2, "highest_NQR_line_MHz": 4.31}, "Zn2": {"Vzz_1e21_V_per_m2": 8.55, "asymmetry": 0.31, "isotope": "67Zn", "quadrupole_coupling_size_MHz": 25.2, "highest_NQR_line_MHz": 7.43}}}, "structure": {"cell": {"a": 5.373, "c": 12.981}, "sites": [["Ca", "2e", 0, 0, 0.3386], ["Au", "2c", "1/3", "2/3", 0], ["Au", "4h", "1/3", "2/3", 0.3298], ["Zn", "3g", 0.5, 0, 0.5], ["Zn", "6i", 0.5, 0, 0.162]], "relaxed_in": "r²SCAN", "starting_structure": "a calculated one from the Alexandria database"}, "ground_state": {"method": "r²SCAN", "program": "dft", "energy_above_hull_meV_per_atom": 81, "magnetic_order": "none"}, "notes_on_the_results": {"notes": ["By Löwdin's projections in the DFT code, Au1's d orbitals hold 9.80 electrons, and dxy + dx²−y² − (dxz + dyz)/2 − dz² is +0.06, with z along the axis of Vzz; Au2's d orbitals hold 9.74 electrons, and dxy + dx²−y² − (dxz + dyz)/2 − dz² is +0.02, with z along the axis of Vzz. These counts move charge from anions to cations, so they compare only between sites with like neighbours, and to about 0.03 electron. A positive imbalance makes Vzz more positive, but uneven p orbitals, which aren't counted, often outweigh it.", "The gradient at Au1 and Au2 is less sure than the known error says. Those of linear gold(I) were 11 to 38% too small, and those of square-planar gold(III) up to 1.9 mm/s off, most of all where the measured one is near zero.", "At Ca, Zn1 and Zn2, a coarser mesh of k-points may change the gradient by up to a quarter, or by 0.04 × 10²¹ V/m² where it is small."]}, "run_times": {"this_property": ["r²SCAN single point with electric field gradients (17 atoms, 720 k-points): 91 s on 4 vCPUs (Intel Xeon).", "r²SCAN single point with electric field gradients on a coarser k-mesh as a check (17 atoms, 324 k-points): 50 s on 4 vCPUs (Intel Xeon).", "r²SCAN single point (17 atoms, 324 k-points): 1.7 min on 4 vCPUs (Intel Xeon).", "Together these used 16 vCPU-minutes."]}}